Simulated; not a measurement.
{"material": "amorphous SiO₂/largely crystalline HfO₂ with an oxide layer of 50% Ce and 50% Ge", "family": "dipole layers between amorphous silica and largely crystalline hafnia", "design": {"dopant": "Ge", "codopant": "Ce", "share": 50}, "added_cations_1e14_per_cm2": {"Ce": 3.63, "Ge": 3.63}, "method": "Learned potentials made this structure. NEP89 quenched the two films, and PET-MAD relaxed them, and then, with every mass set to 25 u, melted the middle of the stack at 5000 K, held it at 3200 K for 4.5 ps, cooled it to 1400 K in 9 ps and then to 100 K, and relaxed it. r²SCAN at 500 eV (PAW, Γ point, dipole correction) then relaxed it for up to 12 steps, towards 0.12 eV/Å. Atoms tagged 0 stayed where the potentials put them, and those tagged 2 moved as one body. The undoped stacks' and crystalline oxides' values were calculated beforehand in the DFT code, with the same PAW files. A threshold shift is the vacuum step of a blank, which is the same stack with a layer of HfO₂, less this stack's.", "check_against_measurements": "This method missed its check: for six elements, differences between mean shifts were 0.32 V off, where 0.25 was allowed and predicting no change gives 0.44. That supports a large change's direction, and not its size. The other quantities are unchecked. No measured shift was compared for Ce. No measured shift was compared for Ge.", "limits": "There is no silicon channel, gate metal or fixed charge, and the layer was put at the interface by hand. The potentials have no explicit long-range electrostatics. PET-MAD's energies favour large dipoles more than r²SCAN's do, so it probably exaggerates differences between layers. The slab's free faces can set its gap. The melt's height is fixed by an assumed volume for each oxide, which the added thickness mostly repeats.", "note": "This is one small glass. Its step scatters from glass to glass by 0.6 to 1.2 V, depending on the layer, so only the mean of many is a prediction. A state's shares are as the DFT code divides it among the atoms, and another division would give other shares.", "zero_of_the_shifts": "The blank only adds HfO₂ to HfO₂, which should shift nothing, yet its vacuum step lies 0.26 ± 0.05 V from that of the stack with no layer, for an unknown cause. So the zero of these shifts is unsure by about that much, and those from the blank were mostly more negative than the measured ones.", "threshold_shift_of_all_cells_V": {"mean": -0.392, "standard_error": 0.061, "cells": 122, "mean_from_the_stack_with_no_layer": -0.126}, "r2SCAN": {"vacuum_step_hafnia_less_silica_eV": -0.855, "slab_gap_eV": 0.815, "highest_filled_state_shares": {"Si": 0.0, "O": 0.95, "Hf": 0.05, "Ce": 0.0, "Ge": 0.0}, "lowest_empty_state_shares": {"Si": 0.0, "O": 0.04, "Hf": 0.0, "Ce": 0.96, "Ge": 0.0}, "threshold_shift_V": -1.237, "largest_force_left_eV_per_angstrom": 0.114, "dopants": {"Ce": {"effective_coordination_number": 4.62, "oxygen_bond_angstrom": 2.214, "share_of_its_oxygens_on_Si": 0.2, "share_of_its_oxygens_on_Hf": 0.8}, "Ge": {"effective_coordination_number": 4.51, "oxygen_bond_angstrom": 1.799, "share_of_its_oxygens_on_Si": 0.32, "share_of_its_oxygens_on_Hf": 0.74}}, "Si_O_Si_bridges": 42, "oxygens_on_one_Si": 12, "O_O_bonds": 0}, "structure_from_the_learned_potentials": {"cell_angstrom": [10.5, 10.5, 29.0], "elements": "Si O Si Si Si O O O O Si O O Si O O O O O Si O O Si O O Si Si O Si O Si O O O O Si O O Si O Si O O O Si Si O Si Si Si O Si O O O Si O O O O O O O O Si O O O O O Si O O O Hf Hf Hf Hf Hf Hf O Hf O Hf O O O O O Hf Hf O O O O Hf O O O Hf O O O O O Hf O O O O Hf Hf Hf Hf O O O O O O O O Hf O Hf O O O Hf O O O O Hf O O O O Hf O Hf O O Hf O Ce O Ge O O Ge Ce O O O O O O Ce Ge Ge O O Ce O O O O O", "tags": "111101100011101111100011001001100010010001111001001111000110010000110111121221211111212122211222211112121211212212112211112112211122112222221222111111111111111111111111", "positions_angstrom": [[8.784, 7.863, 12.07], [7.543, 1.852, 11.872], [5.461, 8.68, 10.703], [2.204, 7.199, 9.447], [8.864, 7.868, 6.264], [10.061, 1.992, 12.12], [1.309, 5.915, 9.939], [5.533, 2.681, 6.601], [7.373, 4.471, 5.961], [2.384, 2.802, 8.817], [3.514, 9.938, 12.375], [9.052, 3.664, 10.284], [4.702, 5.733, 11.47], [10.433, 10.126, 8.492], [1.025, 9.563, 12.609], [8.854, 1.156, 9.753], [8.922, 8.077, 10.462], [3.164, 1.564, 9.575], [7.915, 7.468, 9.313], [9.747, 3.645, 5.312], [7.304, 3.575, 8.405], [9.928, 2.061, 5.692], [5.538, 5.204, 12.744], [8.831, 9.287, 12.884], [4.35, 5.27, 8.721], [6.373, 3.944, 7.112], [2.262, 8.136, 10.79], [0.784, 9.171, 7.48], [3.167, 4.187, 8.602], [9.935, 6.86, 14.39], [0.914, 4.378, 12.347], [6.188, 0.344, 5.582], [8.029, 0.079, 7.428], [1.421, 7.861, 8.165], [1.682, 4.68, 10.96], [2.064, 2.247, 7.353], [4.922, 0.519, 7.935], [6.257, 0.931, 11.476], [10.311, 8.581, 6.343], [8.949, 4.845, 6.094], [3.718, 6.763, 8.8], [3.239, 9.212, 16.11], [6.303, 9.806, 11.608], [8.521, 4.478, 8.982], [4.462, 0.631, 9.417], [1.906, 10.106, 6.797], [2.13, 1.106, 6.22], [8.956, 2.195, 10.992], [5.07, 1.144, 6.435], [5.334, 5.141, 7.452], [2.391, 8.731, 12.314], [4.348, 9.61, 9.949], [5.768, 1.368, 10.03], [7.982, 5.881, 9.537], [7.746, 10.481, 5.822], [3.649, 1.097, 5.636], [9.071, 6.394, 5.589], [5.262, 5.12, 10.063], [3.188, 5.128, 11.48], [9.815, 1.931, 7.321], [0.899, 1.515, 5.222], [5.082, 1.574, 12.447], [9.45, 4.824, 7.651], [9.256, 0.728, 8.26], [8.181, 7.773, 7.749], [7.981, 8.925, 5.382], [9.588, 3.072, 15.381], [7.16, 4.586, 14.554], [8.751, 1.072, 5.105], [3.818, 0.777, 13.207], [6.462, 8.092, 9.589], [1.405, 3.32, 10.018], [1.63, 6.374, 20.156], [7.035, 9.187, 23.466], [1.168, 5.345, 16.836], [8.785, 6.603, 22.367], [5.282, 1.352, 22.364], [9.018, 1.265, 16.357], [5.282, 6.601, 22.368], [4.609, 7.264, 17.25], [7.474, 2.613, 19.012], [8.651, 4.066, 19.619], [6.909, 10.204, 19.781], [8.584, 1.37, 20.304], [1.781, 10.482, 23.836], [8.596, 9.208, 19.894], [0.038, 5.195, 21.888], [3.643, 2.422, 17.818], [0.034, 9.19, 23.467], [1.782, 6.602, 22.372], [0.03, 10.444, 21.883], [2.759, 7.714, 13.519], [2.18, 2.254, 20.102], [3.531, 10.439, 21.88], [0.034, 3.938, 23.469], [7.034, 2.465, 22.077], [1.781, 2.788, 23.892], [5.179, 10.479, 17.547], [9.773, 0.075, 19.205], [3.198, 5.473, 15.567], [10.032, 1.917, 18.054], [8.785, 8.039, 23.894], [1.065, 4.143, 18.577], [5.282, 10.48, 23.837], [3.795, 7.37, 15.231], [0.034, 7.72, 22.077], [7.116, 5.708, 17.356], [10.034, 9.88, 17.241], [8.781, 10.481, 23.841], [3.223, 6.743, 19.038], [8.784, 1.352, 22.366], [3.534, 9.188, 23.465], [3.916, 0.858, 16.329], [1.783, 8.042, 23.895], [5.681, 1.459, 20.102], [0.049, 8.288, 14.938], [7.035, 10.438, 21.881], [3.532, 7.714, 22.079], [4.889, 6.365, 20.139], [9.823, 5.61, 17.588], [8.903, 6.58, 20.228], [1.513, 2.13, 18.217], [0.033, 2.472, 22.074], [1.519, 9.338, 17.382], [4.674, 0.47, 14.554], [7.034, 7.714, 22.078], [8.78, 5.23, 23.838], [10.286, 5.193, 19.763], [4.793, 7.398, 11.453], [1.86, 3.428, 16.244], [5.283, 2.788, 23.891], [3.53, 5.187, 21.885], [8.466, 4.811, 16.238], [1.955, 0.748, 16.682], [7.031, 5.188, 21.883], [3.532, 2.465, 22.077], [5.281, 5.229, 23.841], [3.532, 3.936, 23.468], [8.785, 2.789, 23.894], [1.78, 1.354, 22.363], [5.957, 3.943, 19.234], [5.284, 8.039, 23.892], [7.034, 3.936, 23.466], [1.783, 5.231, 23.848], [6.965, 6.073, 19.348], [10.232, 0.633, 14.708], [6.738, 6.185, 13.763], [3.451, 4.946, 18.052], [0.193, 5.584, 15.049], [3.585, 3.955, 16.529], [4.055, 3.344, 19.901], [1.735, 7.192, 17.379], [7.409, 7.053, 12.362], [5.617, 7.226, 14.598], [2.568, 1.722, 13.532], [6.046, 8.546, 19.131], [9.974, 6.954, 12.758], [0.661, 2.812, 13.779], [10.282, 9.661, 13.808], [4.756, 8.851, 17.963], [8.388, 6.613, 14.877], [7.442, 1.019, 15.094], [6.454, 2.518, 14.315], [4.66, 2.894, 15.63], [7.785, 0.623, 18.125], [3.199, 8.793, 18.844], [1.268, 0.02, 19.028], [7.699, 3.014, 17.006]]}, "structure_after_r2SCAN": {"cell_angstrom": [10.5, 10.5, 29.0], "elements": "Si O Si Si Si O O O O Si O O Si O O O O O Si O O Si O O Si Si O Si O Si O O O O Si O O Si O Si O O O Si Si O Si Si Si O Si O O O Si O O O O O O O O Si O O O O O Si O O O Hf Hf Hf Hf Hf Hf O Hf O Hf O O O O O Hf Hf O O O O Hf O O O Hf O O O O O Hf O O O O Hf Hf Hf Hf O O O O O O O O Hf O Hf O O O Hf O O O O Hf O O O O Hf O Hf O O Hf O Ce O Ge O O Ge Ce O O O O O O Ce Ge Ge O O Ce O O O O O", "tags": "111101100011101111100011001001100010010001111001001111000110010000110111121221211111212122211222211112121211212212112211112112211122112222221222111111111111111111111111", "positions_angstrom": [[8.75, 7.929, 11.994], [7.522, 1.886, 11.846], [5.444, 8.687, 10.688], [2.207, 7.205, 9.435], [8.864, 7.868, 6.264], [10.052, 1.99, 12.1], [1.308, 5.928, 9.929], [5.533, 2.681, 6.601], [7.373, 4.471, 5.961], [2.384, 2.802, 8.817], [3.494, 9.987, 12.346], [9.048, 3.673, 10.28], [4.674, 5.747, 11.453], [10.433, 10.126, 8.492], [0.994, 9.647, 12.522], [8.841, 1.159, 9.747], [8.907, 8.132, 10.394], [3.144, 1.556, 9.574], [7.889, 7.47, 9.295], [9.747, 3.645, 5.312], [7.304, 3.575, 8.405], [9.928, 2.061, 5.692], [5.513, 5.232, 12.727], [8.794, 9.352, 12.801], [4.35, 5.27, 8.721], [6.373, 3.944, 7.112], [2.252, 8.167, 10.76], [0.784, 9.171, 7.48], [3.167, 4.187, 8.602], [9.888, 6.927, 14.304], [0.876, 4.403, 12.316], [6.188, 0.344, 5.582], [8.029, 0.079, 7.428], [1.421, 7.861, 8.165], [1.664, 4.69, 10.941], [2.064, 2.247, 7.353], [4.922, 0.519, 7.935], [6.242, 0.954, 11.469], [10.311, 8.581, 6.343], [8.949, 4.845, 6.094], [3.718, 6.763, 8.8], [3.294, 9.268, 16.117], [6.274, 9.826, 11.592], [8.516, 4.486, 8.979], [4.444, 0.63, 9.41], [1.906, 10.106, 6.797], [2.13, 1.106, 6.22], [8.942, 2.202, 10.981], [5.07, 1.144, 6.435], [5.334, 5.141, 7.452], [2.355, 8.795, 12.265], [4.331, 9.608, 9.93], [5.733, 1.386, 10.032], [7.976, 5.886, 9.54], [7.746, 10.481, 5.822], [3.649, 1.097, 5.636], [9.071, 6.394, 5.589], [5.254, 5.118, 10.064], [3.169, 5.123, 11.475], [9.815, 1.931, 7.321], [0.899, 1.515, 5.222], [5.07, 1.611, 12.44], [9.45, 4.824, 7.651], [9.256, 0.728, 8.26], [8.181, 7.773, 7.749], [7.981, 8.925, 5.382], [9.54, 3.096, 15.331], [7.269, 4.625, 14.341], [8.751, 1.072, 5.105], [3.825, 0.799, 13.203], [6.433, 8.084, 9.574], [1.397, 3.327, 10.007], [1.328, 6.494, 19.919], [6.727, 9.305, 23.231], [1.064, 5.43, 16.728], [8.477, 6.721, 22.132], [4.974, 1.469, 22.13], [8.88, 1.248, 16.232], [4.974, 6.718, 22.133], [4.453, 7.25, 17.191], [7.224, 2.745, 18.739], [8.424, 4.167, 19.272], [6.592, 10.335, 19.507], [8.263, 1.481, 20.069], [1.473, 10.6, 23.6], [8.258, 9.306, 19.67], [-0.27, 5.312, 21.653], [3.444, 2.532, 17.666], [-0.274, 9.307, 23.232], [1.474, 6.719, 22.136], [-0.278, 10.561, 21.648], [2.694, 7.796, 13.49], [1.934, 2.338, 19.899], [3.223, 10.556, 21.646], [-0.274, 4.055, 23.234], [6.726, 2.582, 21.842], [1.473, 2.906, 23.657], [4.977, 10.637, 17.576], [9.528, 0.143, 19.119], [3.13, 5.498, 15.403], [9.818, 1.954, 17.927], [8.477, 8.156, 23.659], [0.781, 4.18, 18.384], [4.974, 10.597, 23.602], [3.758, 7.374, 15.158], [-0.274, 7.838, 21.842], [6.972, 5.742, 17.092], [9.825, 9.938, 17.126], [8.473, 10.598, 23.606], [2.999, 6.868, 18.923], [8.476, 1.47, 22.131], [3.226, 9.305, 23.23], [3.797, 0.965, 16.238], [1.475, 8.159, 23.66], [5.36, 1.643, 19.89], [0.017, 8.35, 14.852], [6.727, 10.555, 21.646], [3.224, 7.831, 21.844], [4.661, 6.435, 19.969], [9.708, 5.815, 17.413], [8.591, 6.667, 19.991], [1.287, 2.202, 18.044], [-0.275, 2.589, 21.839], [1.314, 9.421, 17.264], [4.69, 0.486, 14.542], [6.726, 7.832, 21.843], [8.472, 5.347, 23.603], [10.024, 5.326, 19.539], [4.758, 7.411, 11.438], [1.731, 3.487, 16.07], [4.975, 2.905, 23.656], [3.222, 5.304, 21.65], [8.414, 4.871, 16.1], [1.826, 0.77, 16.543], [6.723, 5.306, 21.648], [3.224, 2.582, 21.842], [4.973, 5.347, 23.606], [3.224, 4.054, 23.233], [8.477, 2.906, 23.659], [1.472, 1.471, 22.128], [5.704, 4.078, 18.907], [4.976, 8.156, 23.656], [6.726, 4.053, 23.231], [1.475, 5.348, 23.613], [6.67, 6.278, 19.043], [10.184, 0.668, 14.636], [6.733, 6.251, 13.676], [3.129, 5.04, 17.912], [0.106, 5.615, 14.927], [3.448, 4.023, 16.404], [3.849, 3.454, 19.725], [1.633, 7.297, 17.165], [7.368, 7.127, 12.272], [5.577, 7.228, 14.548], [2.582, 1.726, 13.602], [5.789, 8.618, 18.914], [9.936, 7.02, 12.676], [0.628, 2.848, 13.774], [10.245, 9.717, 13.711], [4.474, 8.945, 17.728], [8.332, 6.721, 14.789], [7.393, 1.046, 14.858], [6.396, 2.62, 14.287], [4.578, 2.97, 15.541], [7.55, 0.727, 17.887], [2.977, 8.886, 18.719], [1.034, 0.065, 18.899], [7.47, 3.061, 16.704]]}, "run_times": ["melt and quench of 2 cells with the learned potential PET-MAD, 64 runs (168 atoms): 2,917 to 5,629 s each on 4 vCPUs (AMD EPYC, Intel Xeon).", "r²SCAN relaxation, 128 runs (168 atoms): 474 to 12,619 s each on 16 vCPUs (AMD EPYC, Intel Xeon).", "HSE06 single point, 4 runs (168 atoms): 518 to 1,249 s each on 16 vCPUs (AMD EPYC, Intel Xeon)."]}